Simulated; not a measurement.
{"formula": "KSrNb2O6F", "space_group": "Immm", "property": "spin–orbit splittings at the band edges", "method": {"name": "r²SCAN with spin–orbit coupling", "program": "dft", "known_error": "In our tests on 11 semiconductors with no atom heavier than tellurium, r²SCAN's split-off energies were typically 5% under the measured ones (in Carrier and Wei, arXiv:cond-mat/0403409), while its gaps are usually too narrow, and its spin splittings have had only one test against measurement (Sakano et al., arXiv:1205.3005)."}, "notes": ["The bands, and so the gap, were made self-consistent with spin–orbit coupling, with no atom moved.", "The crystal has an inversion, which with time reversal keeps every level twofold, so no band's spins are split.", "Coordinates of k are in the reciprocal axes of the conventional cell.", "The remaining notes are on the crystal's structure and ground state.", "The gap in r²SCAN is typically 20 to 30% too narrow, by our tests."], "structure": {"cell": {"a": 3.861, "b": 7.682, "c": 22.413}, "sites": [["K", "4i", 0, 0, 0.2351], ["Sr", "2a", 0, 0, 0], ["Sr", "2d", 0.5, 0, 0.5], ["Nb", "8l", 0, 0.2529, 0.3929], ["O", "4i", 0, 0, 0.4091], ["O", "4j", 0.5, 0, 0.0794], ["O", "8l", 0, 0.248, 0.0847], ["O", "8l", 0, 0.2743, 0.3146], ["F", "4h", 0, 0.2321, 0.5]], "relaxed_in": "r²SCAN", "starting_structure": "a measured one from the Crystallography Open Database"}, "values": {"r²SCAN_gap_without_the_coupling_eV": 2.41, "r²SCAN_gap_with_the_coupling_eV": 2.41, "valence_top_at": "zone-boundary point k = (0.5, 0, 0.5)", "conduction_bottom_at": "Γ", "valence_spin_splitting_meV": 0, "valence_spin_splitting_coefficient_α_eV_Å": 0, "conduction_spin_splitting_meV": 0, "conduction_spin_splitting_coefficient_α_eV_Å": 0}, "ground_state": {"method": "r²SCAN", "program": "dft", "energy_above_hull_meV_per_atom": 1, "magnetic_order": "none"}, "notes_on_the_results": {"notes": ["Without the coupling, neither edge is a threefold level that lies clear of the other bands, so no split-off energy is given."]}, "run_times": {"this_property": ["r²SCAN+SOC single point with band energies (22 atoms, 36 k-points, with a search for the band edges over many further k-points): 20 s on 16 vCPUs (AMD EPYC)."]}}